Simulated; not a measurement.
{"formula": "Sb2TeSe2", "space_group": "Pnma", "property": "relaxed structure and formation energy", "method": {"name": "r²SCAN+rVV10", "program": "dft"}, "notes": ["A learned potential took the relaxation's first steps, and DFT finished it. No distortion of lower symmetry was looked for, except any that an order of spins or orbitals brings, so the crystal may be unstable against one.", "The values with spin–orbit coupling rest on a further run, with no atom moved. All the others leave it out.", "The hull is built from a list of measured and predicted phases of these elements, in the same method. Most of those were relaxed by a learned potential and then loosely by DFT, which in a few left the potential's cell as it was.", "A label such as Sb1 counts that element's sites, in the structure's order.", "The formation energy is relative to rhombohedral Sb, trigonal Te and trigonal Se.", "Without spin–orbit coupling, a narrow gap in r²SCAN+rVV10 of a compound of Sb, Te, Hg or Tl can be too wide as well as too narrow."], "caution": "Some of these results are doubtful; see the notes after them.", "structure": {"cell": {"a": 8.672, "b": 5.703, "c": 12.73}, "sites": [["Sb", "4c", 0.1565, 0.25, 0.094], ["Sb", "4c", 0.1473, 0.25, 0.7719], ["Te", "4c", 0.3723, 0.25, 0.9305], ["Se", "4c", 0.3705, 0.25, 0.2387], ["Se", "4c", 0.399, 0.25, 0.5992]], "relaxed_in": "r²SCAN+rVV10", "before_relaxation": {"source": "a calculated one from the Alexandria database", "space_group": "Pnma", "cell": {"a": 8.99, "b": 5.752, "c": 12.889}, "sites": [["Sb", "4c", 0.1514, 0.25, 0.0927], ["Sb", "4c", 0.1519, 0.25, 0.7668], ["Te", "4c", 0.3621, 0.25, 0.9305], ["Se", "4c", 0.3684, 0.25, 0.2312], ["Se", "4c", 0.4064, 0.25, 0.6056]]}}, "values": {"formation_energy_eV_per_atom": -0.149, "energy_above_hull_meV_per_atom": 92, "cohesive_energy_eV_per_atom": 2.85, "band_gap_eV": 0.21, "gap_is_direct": false, "least_direct_gap_eV": 0.31, "density_g_per_cm3": 5.58, "volume_Å3_per_atom": 31.48, "magnetic_order": "none", "formation_energy_with_spin_orbit_eV_per_atom": -0.144, "band_gap_with_spin_orbit_eV": 0.2, "least_direct_gap_with_spin_orbit_eV": 0.29, "dimensions_of_bonding": 3, "is_polar": false, "nearest_neighbours_Å": {"Sb–Se": 2.61, "Sb–Te": 2.8}, "neighbours": {"Sb1": "5 Se (3 at 2.61 to 2.89 and 2 at 3.27 to 3.32 Å) and 1 Te at 2.80 Å", "Sb2": "4 Se (1 at 2.71, 2 at 2.89 and 1 at 3.10 Å) and 2 Te at 2.81 and 3.51 Å [SbSe₄Te₂ octahedron, uneven bonds, angles 82 to 98°]", "Te": "3 Sb (1 at 2.80, 1 at 2.81 and 1 at 3.51 Å, the nearest two 94° apart)", "Se1": "4 Sb (1 at 2.61, 2 at 2.89 and 1 at 3.27 Å)", "Se2": "5 Sb at 2.71 to 3.32 Å"}, "lowest_mixture_of_other_formulas": [{"formula": "Sb2Se3", "space_group": "Pnma", "share_of_atoms": 0.5, "formation_energy_eV_per_atom": -0.289, "structure_is_from": "the Materials Project"}, {"formula": "Sb2Te2Se", "space_group": "R-3m", "share_of_atoms": 0.5, "formation_energy_eV_per_atom": -0.194, "structure_is_from": "the Materials Project"}], "energy_above_that_mixture_meV_per_atom": 92}, "measured": ["Measured on Sb2TeSe2 (R3m): volume 28.79 Å³/atom (diffraction)."], "notes_on_the_results": {"notes": ["With a gap as narrow as this crystal's, r²SCAN+rVV10 can put the wrong valley lowest, as it does in Ge.", "Through its 1 Te and 5 Se, Sb1 shares edges with 7 Sb, and corners with 6 Sb (Sb–Se/Te–Sb 161 to 179°). Through its 2 Te and 4 Se, Sb2 shares edges with 7 Sb, and corners with 4 Sb (Sb–Se/Te–Sb 162 to 179°).", "Another structure of this formula, one from the Materials Project in space group R3m, whose strongest bonds, judged by their lengths, form layers, lies 83 meV per atom below the crystal. That structure has a formation energy of −0.233 eV per atom and 28.9 Å³ per atom, and is listed with 5 atoms in its primitive cell. On its own mesh of k-points, that structure's gap is 0.5 eV in r²SCAN+rVV10 (a full calculation, which looks between those k-points, may find it up to 1 eV narrower, or closed). The Materials Project or the COD lists a sample in that space group.", "No moments survive from a start with parallel spins.", "The band gap is indirect, from a point near k = (0, 0.46, 0) to the zone-boundary point k = (0, 0.5, 0.5). At their nearest, the two edges' k-points lie 0.25 Å⁻¹ apart. The least direct gap lies at a point near k = (0, 0.44, 0). Here k is in the reciprocal axes of the conventional cell.", "Spin–orbit coupling changes the gap by at most a third, and on average narrows the direct gaps by under a third of the least one, so the bands are taken not to be inverted by it. Its band edges weren't searched for again with spin–orbit coupling, so its gap with that may be too wide."], "on_the_method": {"known_error": "On compounds with a large volume per atom in our tests, it missed measured formation enthalpies by 0.06 eV per atom and volumes by 1.7% on average. Its competing phases and elements may have used any of our builds. Put on one zero, their energies agreed within 0.13 meV per atom in nine of ten, but about one magnetic run in fifty ended in another state."}}, "run_times": {"relaxation_and_ground_state": ["The learned potential PET-MAD, first guess at the structure, which DFT may not use (20 atoms): 11 s on 4 vCPUs (AMD EPYC).", "r²SCAN+rVV10 single point, 2 runs (20 atoms): 15 s (24 k-points) and 35 s (16 k-points, spin-polarised) on 4 vCPUs (AMD EPYC).", "r²SCAN+rVV10 single point (20 atoms, 60 k-points): 11 s on 16 vCPUs (AMD EPYC).", "r²SCAN+rVV10 relaxation (20 atoms, 36 k-points, 8 steps): 26 s on 16 vCPUs (AMD EPYC).", "r²SCAN+rVV10 single point with band energies, 4 runs (20 atoms, 36 k-points): from 12 s (bands at 14 k-points) to 33 s (bands at 50 k-points) on 16 vCPUs (AMD EPYC), summing to 97 s.", "r²SCAN+rVV10+SOC single point with band energies (20 atoms, 24 k-points, bands at 16 k-points): 40 s on 16 vCPUs (AMD EPYC).", "Together these used 50 vCPU-minutes."]}}